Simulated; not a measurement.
{"formula": "Li2TlLaO4", "space_group": "I-42m", "property": "refractive index and optical absorption", "method": {"name": "r²SCAN by independent particles, moved to HSE06's gap, without excitons, local fields, phonons or spin–orbit coupling", "program": "dft", "known_error": "In our tests on 54 crystals with direct gaps over 1.2 eV, it missed the refractive index measured below the gap by 3% on average, while Abbe numbers were about a quarter too high, and absorption near the edge was often only half the measured."}, "notes": ["r²SCAN misplaces the f levels of La, so the transitions from or to them are unreliable.", "The onsets share the error of HSE06's gap. In our tests on 150 semiconductors to which it gave 1 to 4 eV, HSE06 missed the measured gap by 0.3 eV on average, and was up to about 1 eV too narrow in ionic ones.", "The remaining notes are on the crystal's structure and ground state.", "The gap in r²SCAN is typically 20 to 30% too narrow, by our tests."], "values": {"refractive_index_at_long_wavelengths": 2.08, "electronic_permittivity": 4.31, "refractive_index_at_589_nm": 2.16, "refractive_index_at_589_nm_by_polarisation": {"across c": 2.15, "along c": 2.16}, "birefringence_at_long_wavelengths": 0.006, "birefringence_at_589_nm": 0.009, "abbe_number": 17, "onset_of_direct_absorption_at_1_per_μm_eV": 3.43, "onset_above_band_gap_eV": 0.26, "onset_of_direct_absorption_at_10_per_μm_eV": 3.72, "direct_absorption_at_589_nm_per_μm": 0, "efficiency_of_an_ideal_solar_cell_0.5_μm_thick_by_direct_absorption_percent": 1.4}, "structure": {"cell": {"a": 5.464, "c": 6.944}, "sites": [["Li", "4d", 0, 0.5, 0.25], ["Tl", "2a", 0, 0, 0], ["La", "2b", 0, 0, 0.5], ["O", "8i", 0.2334, 0.2334, 0.1715]], "relaxed_in": "r²SCAN", "starting_structure": "a calculated one from the Alexandria database"}, "ground_state": {"method": "r²SCAN", "program": "dft", "energy_above_hull_meV_per_atom": 40, "magnetic_order": "none"}, "notes_on_the_results": {"notes": ["Every transition is moved up by 0.98 eV, which makes the least direct gap 3.43 eV, as in HSE06. The band gap in HSE06 is 3.17 eV, and without phonons nothing is absorbed between the two.", "The transition across r²SCAN's least direct gap, at Γ, is allowed: its Kane energy 2|p|²/m is 1.49 eV, as a mean over polarisations (2.2 across c and 0.00 along c). That is summed over the 2 transitions within about 0.03 eV of the lowest.", "The polarisations' onsets lie close together: their spread, from where one reaches 1 per μm to where all do, is 0.06 eV.", "Up to 10 eV, the mean ε₂, smoothed by 0.1 eV, has peaks of 4.1 at 5.3 eV, 4.6 at 7.1 eV, 3.7 at 7.7 eV and 5.9 at 9.0 eV.", "Sunlight (AM1.5G) offers 1.1 mA/cm² above the band gap of 3.17 eV, of which a film 500 nm thick on a mirror, with no reflection at its front, absorbs 0.5 by direct transitions. With only the radiative loss of a perfect absorber with that gap, a film's efficiency would be 1.4%."]}, "run_times": {"this_property": ["HSE06 single point with band energies (8 atoms, 5×5×5 k-mesh, bands at 6 k-points): 23 s on 16 vCPUs (Intel Xeon).", "r²SCAN single point with independent-particle optics (8 atoms, 144 k-points, 72-point k-mesh for the optics, 63 bands, k·p interpolation between the k-points): 14 s on 4 vCPUs (AMD EPYC).", "r²SCAN single point with independent-particle optics (8 atoms, 144 k-points, 1 k-point for the optics, 24 empty bands): 6 s on 4 vCPUs (AMD EPYC).", "Together these used 7.5 vCPU-minutes."]}}